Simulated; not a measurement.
{"formula": "BiTiNbO6", "space_group": "P-31c", "property": "band gap", "method": {"name": "HSE06, without phonons or spin–orbit coupling, but for the values that name the coupling", "program": "dft", "known_error": "In our tests on 25 oxides of early transition metals to which it gave 2 to 4 eV, HSE06 missed the measured gap, mostly an edge of absorption, by 0.4 eV on average, and was usually too wide."}, "notes": ["The change that spin–orbit coupling makes to the gap is from HSE06 made self-consistent with it."], "values": {"band_gap_eV": 2.79, "gap_type": "indirect", "valence_top_at": "Γ", "conduction_bottom_at": "M", "least_direct_gap_eV": 3.07, "least_direct_gap_at": "Γ", "band_gap_with_spin_orbit_eV": 2.42, "least_direct_gap_with_spin_orbit_eV": 2.55}, "structure": {"cell": {"a": 5.216, "c": 9.884}, "sites": [["Bi", "2b", 0, 0, 0], ["Ti", "2c", "1/3", "2/3", 0.25], ["Nb", "2d", "2/3", "1/3", 0.25], ["O", "12i", 0.0036, 0.3707, 0.1412]], "relaxed_in": "r²SCAN", "starting_structure": "a calculated one from the Alexandria database"}, "ground_state": {"method": "r²SCAN", "program": "dft", "energy_above_hull_meV_per_atom": 21, "band_gap_eV": 2.02, "band_gap_with_spin_orbit_eV": 1.72, "magnetic_order": "none"}, "notes_on_the_results": {"notes": ["The remaining notes are on the crystal's structure and ground state.", "Another structure of this formula, one from the Materials Project in space group P1, lies 11 meV per atom below the crystal."]}, "run_times": {"this_property": ["HSE06 single point with band energies, 2 runs (18 atoms): 13 s (32 k-points, bands at 1 k-point) and 28 s (48 k-points, bands at 2 k-points) on 16 vCPUs (AMD EPYC).", "HSE06+SOC single point with band energies (18 atoms, 32 k-points, bands at 1 k-point): 61 s on 32 vCPUs (AMD EPYC).", "Together these used 43 vCPU-minutes."]}}